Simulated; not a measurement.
{"formula": "TiNiAu2", "space_group": "Pmmn", "property": "orbital make-up of the electronic states", "method": {"name": "r²SCAN, with Löwdin's projections of the states", "program": "our DFT code", "known_error": "In our tests on 61 crystals, our DFT code and VASP agreed within 0.05 eV on a centre and 1 point on a share nine times in ten, but another choice of orbitals often changes a share by 10 to 60% of itself, and typically moves a centre by 0.1 eV, or by 0.3 for an early metal's d and 0.7 for a metal's p."}, "notes": ["Our DFT code projects the states on free atoms' orbitals, made orthogonal by Löwdin's method, and our own script averages over energy, so counts and shares are approximate.", "A shell's centre is the mean energy of the middle 80% of its filled states, over all its element's atoms, and its marks are the means around their 10% and 90% points. Its count includes its share of the bonds, so a formally empty shell has one too.", "Energies are from the Fermi level, and states are counted down to −12 eV, or −17 for Ti 3d. A shell may have gaps between its marks, so its centre is a mean and needn't be a level. Weight in a distant band can pull a mark far out, and the centre too.", "Densities of states are of both spins, and are converged to about 5%, except beside narrow peaks and in dips. Those at the Fermi level are averaged over about 0.1 eV, so beside a steep edge they take in its tail.", "The rest of the states lies in shells that aren't named, such as most elements' outer s, or in no orbital, as between the atoms. Most metals' empty p shells aren't projected on, so their neighbours' counts and shares take in part of that weight.", "These states are calculated without spin–orbit coupling, which would split Au 5d."], "caution": "The crystal's structure or ground state is in some doubt; see the notes after the results.", "structure": {"origin_choice": 2, "cell": {"a": 4.578, "b": 5.414, "c": 4.864}, "sites": [["Ti", "2a", 0.25, 0.25, 0.1439], ["Ni", "2b", 0.25, 0.75, 0.1471], ["Au", "4e", 0.25, 0.5015, 0.6678]], "relaxed_in": "r²SCAN", "starting_structure": "a calculated one from the Alexandria database"}, "values": {"filled_shells": {"Ti 3d": {"electrons_per_atom": 2.9, "centre_eV": -2.38, "lower_mark_eV": -6.2, "upper_mark_eV": -0.3}, "Ni 3d": {"electrons_per_atom": 8.9, "centre_eV": -1.62, "lower_mark_eV": -3.2, "upper_mark_eV": -0.9}, "Au 5d": {"electrons_per_atom": 9.6, "centre_eV": -5.44, "lower_mark_eV": -7.0, "upper_mark_eV": -3.3}}, "states_at_the_fermi_level_per_eV_per_atom": 0.48, "mean_states_per_eV_per_atom_in_ranges_from_the_fermi_level": {"−1.5 to 0 eV": 1.05, "−0.3 to 0 eV": 0.49, "0 to 0.3 eV": 0.59, "0 to 1.5 eV": 1.04}, "shares_at_the_fermi_level_percent": {"Ti 3d": 47, "Ni 3d": 18, "Au 5d": 10, "the rest": 25}, "states_at_the_fermi_level_per_eV_per_atom_of_its_element": {"Ti 3d": 0.9, "Ni 3d": 0.35, "Au 5d": 0.095}}, "ground_state": {"method": "r²SCAN", "program": "our DFT code", "energy_above_hull_meV_per_atom": 72, "magnetic_order": "antiferromagnetic", "kind_of_order_is_decided_in_this_method": false}, "notes_on_the_results": {"notes": ["Within 1.5 eV of the Fermi level the density of states, per eV and atom and averaged over about 0.1 eV, is highest (2.35) at −1.35 eV. It stays above half of that from −2.18 to −1.02 eV, which reaches beyond those 1.5 eV. Within 1.5 eV of the Fermi level it is lowest (0.48) at −0.30 eV.", "The remaining notes are on the crystal's structure and ground state.", "The magnetic order is undecided, since the lowest states are too close to rank with confidence. Only some starts reach its moments, and DFT often gives such a metal moments that the real one lacks, so this one's may not be real."]}, "run_times": {"this_property": ["Our DFT code, r²SCAN single point with density of states (16 atoms, 224 k-points, 1,176-point k-mesh for the density of states, spin-polarised): 75 s on 16 vCPUs (AMD EPYC)."]}}